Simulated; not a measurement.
{"formula": "Ba2GdInTe5", "space_group": "Cmc2_1", "property": "relaxed structure and ground state", "method": {"name": "rev-vdW-DF2", "program": "VASP 6.6.1", "in_general": "The crystal is relaxed with density functional theory in VASP, a plane-wave PAW code, using rev-vdW-DF2, a nonlocal van der Waals functional, with spin. DFT starts from a learned potential's guess (PET-MAD or PET-OMat) where that lies near the starting structure, and from the starting structure too where the guess goes far. A few collinear magnetic orders are tried wherever a moment survives, and the relaxation keeps the starting symmetry unless such an order lowers it. All this is at 0 K, for perfectly ordered crystals, without zero-point energy, spin–orbit coupling or a Hubbard U. VASP gives the energies, forces and stresses, and our own optimiser moves the atoms and the cell, with the stress corrected for the finite cutoff.", "caveats": ["Spin–orbit coupling, which is left out, may narrow or close this gap. In our tests on 257 tellurides, pooled over methods from PBE and r²SCAN to hybrids and G₀W₀, it took 0.2 eV off the gap in the median, and up to 0.6."]}, "caution": "Some of these results are doubtful; see the notes after them.", "values": {"volume_Å3_per_atom": 36.16, "density_g_per_cm3": 6.04, "formation_energy_eV_per_atom": -1.344, "band_gap_eV": 0.58, "least_direct_gap_eV": 0.58, "magnetic_order": "antiferromagnetic", "net_spin_moment_μB_per_formula_unit": 0.0, "largest_atomic_spin_moment_μB": 6.9}, "structure": {"cell": {"a": 4.567, "b": 20.209, "c": 14.105}, "sites": [["Ba", "4a", 0, 0.1191, 0], ["Ba", "4a", 0, 0.13, 0.3665], ["Gd", "4a", 0, 0.2083, 0.6663], ["In", "4a", 0, 0.4448, 0.2471], ["Te", "4a", 0, 0.048, 0.6268], ["Te", "4a", 0, 0.2927, 0.0203], ["Te", "4a", 0, 0.3099, 0.3217], ["Te", "4a", 0, 0.3575, 0.6812], ["Te", "4a", 0, 0.4952, 0.923]], "relaxed_in": "rev-vdW-DF2", "starting_structure": "a measured one from the Crystallography Open Database", "before_relaxation": {"space_group": "Cmc2_1", "cell": {"a": 4.501, "b": 20.064, "c": 14.078}, "sites": [["Ba", "4a", 0, 0.1191, 0], ["Ba", "4a", 0, 0.1308, 0.3674], ["Gd", "4a", 0, 0.2091, 0.6648], ["In", "4a", 0, 0.4442, 0.2483], ["Te", "4a", 0, 0.0499, 0.631], ["Te", "4a", 0, 0.292, 0.0218], ["Te", "4a", 0, 0.3097, 0.3166], ["Te", "4a", 0, 0.3562, 0.6818], ["Te", "4a", 0, 0.4959, 0.9207]]}}, "measured": ["The calculation began from the structure of COD 4330903 (Yin et al., Inorganic Chemistry, 2012, doi:10.1021/ic301655e)."], "notes_on_the_results": {"notes": ["Relaxed Ba₂GdInTe₅: space group Cmc2_1, 18 atoms in the primitive cell, 36.16 Å³ per atom, 6.04 g/cm³", "Neighbours: Ba1 and Ba2 have 8 Te at 3.46 to 4.03 Å. Gd has 6 Te at 3.02 to 3.29 Å [GdTe₆ octahedron, angles 83 to 96°]. In has 4 Te (1 at 2.76, 2 at 2.85 and 1 at 2.92 Å) [InTe₄, with angles of 95, 105, 107 and 121°]. Te1 has 2 In at 2.85 Å (107° apart), 1 Gd at 3.29 Å and 2 Ba at 3.82 and 4.03 Å. Te2 has 2 Gd at 3.08 Å (96° apart) and 3 Ba at 3.52 Å. Te3 has 1 In at 2.92 Å, 2 Gd at 3.19 Å and 3 Ba at 3.69 Å. Te4 has 1 Gd at 3.02 Å and 4 Ba (2 at 3.46 and 2 at 3.48 Å). Te5 has 1 In at 2.76 Å and 4 Ba (2 at 3.50 and 2 at 3.56 Å).", "Formation energy: −1.344 eV per atom, from bcc Ba (space group Im-3m), hcp Gd (space group P6_3/mmc, antiferromagnetic in rev-vdW-DF2, unlike the real metal), tetragonal In (space group I4/mmm) and trigonal Te (space group P3_121).", "Magnetism: undecided, since the lowest states are too close to rank with confidence. One has a net moment of 7.0 μB per formula unit, and the results here are for another, which is antiferromagnetic, with no net moment. Spins are parallel out to 4.57 Å, and opposed in all of the Gd–Gd pairs at 7.60 Å and in none at 9.13 Å. The spins form alternating (001) layers, 7.1 Å apart. The moments within atomic spheres, whose radii are about 0.4 of each atom's shortest bond and so grow with it, are Gd ±6.90 μB.", "This is the lowest state found from seven collinear starts. On the structure relaxed from parallel spins, rougher runs with fewer k-points give the states these energies in meV per Gd, by the share of Gd–Gd pairs that are opposed: all at 4.57 Å, half at 7.60 Å and half at 10.36 Å, −2.7; none at 4.57 Å, half at 7.60 Å and all at 10.36 Å, −0.5; none at 4.57 Å, all at 7.60 Å and all at 10.36 Å, −0.4; this order (none at 4.57 Å, all at 7.60 Å and none at 10.36 Å), −0.3; parallel, 0. With each relaxed and with the full k-points, this state lies 0.3 meV per Gd below parallel spins. The order that is lowest in the list has no final run to set against this one, so the pattern of the opposed spins is in doubt. The gap depends on the order: in rev-vdW-DF2 and on the same k-points, the other state, with a net moment of 7.0 μB per formula unit, has a gap that is 0.07 eV narrower. The list leaves out further states, from −0.3 up.", "Band gap (rev-vdW-DF2): 0.58 eV, direct, at Γ. Spin–orbit coupling, which is left out, may narrow or close this gap. In our tests on 257 tellurides, pooled over methods from PBE and r²SCAN to hybrids and G₀W₀, it took 0.2 eV off the gap in the median, and up to 0.6."], "on_the_method": {"caveats": ["The order that is lowest in the list has no final run to set against this one, so the pattern of the opposed spins is in doubt."]}}, "run_times": {"this_calculation": ["The learned potential PET-OMat, first guess at the structure, which DFT may not use (18 atoms): 18 s on 4 vCPUs (AMD EPYC).", "VASP, rev-vdW-DF2 single point, 11 runs (spin-polarised): from 2.4 min (18 atoms, 10 k-points, light settings) to 69 min (36 atoms, 12 k-points, light settings) on 32 vCPUs, summing to 5.8 h.", "The learned potential PET-OMat, finite-difference Hessian to precondition DFT's relaxation, 4 runs (18 atoms): 9 to 15 s each on 4 vCPUs (AMD EPYC), summing to 51 s.", "VASP, rev-vdW-DF2 relaxation, 4 runs (18 atoms, spin-polarised): from 22 min (20 k-points, 4 steps) to 61 min (40 k-points, 3 steps) on 32 vCPUs (AMD EPYC), summing to 2.5 h.", "VASP, rev-vdW-DF2 single point with band energies (18 atoms, 40 k-points, bands at 88 k-points, spin-polarised): 49 min on 32 vCPUs (AMD EPYC).", "Together these used 292 vCPU-hours."]}}